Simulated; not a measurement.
{"material": "amorphous SiO₂/largely crystalline HfO₂ with an oxide layer of 50% Ag and 50% Sr, at 10.9×10¹⁴ cations/cm²", "family": "thinner and thicker dipole layers between amorphous silica and largely crystalline hafnia", "design": {"dopant": "Ag", "codopant": "Sr", "share": 50, "cations": 12}, "added_cations_1e14_per_cm2": {"Ag": 5.44, "Sr": 5.44}, "method": "Learned potentials made this structure. NEP89 quenched the two films, and PET-MAD relaxed them, and then, with every mass set to 25 u, melted the middle of the stack at 5000 K, held it at 3200 K for 4.5 ps, cooled it to 1400 K in 9 ps and then to 100 K, and relaxed it. r²SCAN at 500 eV (PAW, Γ point, dipole correction) then relaxed it for up to 12 steps, towards 0.12 eV/Å. Atoms tagged 0 stayed where the potentials put them, and those tagged 2 moved as one body. The undoped stacks' and crystalline oxides' values were calculated beforehand in the DFT code, with the same PAW files. A threshold shift is the vacuum step of a blank, which is the same stack with a layer of HfO₂, less this stack's. The blank's layer has as many cations as this one. What HSE06 adds to the blank is taken from a blank with eight. No cell was tested for whether bonds still join the silica to the hafnia.", "check_against_measurements": "At this dose the method failed its check. With La, Al and Y, mean shifts from the blank were 0.37 V off, where predicting no shift gives 0.29, though the three came out in the measured order. From the stack with no layer, which wasn't the check's zero, they were 0.20 V off. The measured values were interpolated or scaled from other doses, and the other elements and quantities are unchecked at this one. No measured shift was compared for Ag. Measured with Sr alone, in other stacks: the most negative of five caps of unknown dose (Kirsch et al., Applied Physics Letters, 2008), whose shifts were 0.25 to 0.6 V in size (Sivasubramani et al., VLSI Symposium 2007).", "limits": "There is no silicon channel, gate metal or fixed charge, and the layer was put at the interface by hand. The potentials have no explicit long-range electrostatics. PET-MAD's energies favour large dipoles more than r²SCAN's do, so it probably exaggerates differences between layers. The slab's free faces can set its gap. The melt's height is fixed by an assumed volume for each oxide, which the added thickness mostly repeats.", "note": "This is one small glass. Its step scatters from glass to glass by 0.6 to 1.2 V, depending on the layer, so only the mean of many is a prediction. A state's shares are as the DFT code divides it among the atoms, and another division would give other shares.", "zero_of_the_shifts": "The blank only adds HfO₂ to HfO₂, which should shift nothing, yet its vacuum step lies 0.41 ± 0.05 V from that of the stack with no layer, for an unknown cause. So the zero of these shifts is unsure by about that much, and those from the blank were mostly more negative than the measured ones.", "threshold_shift_of_all_cells_V": {"mean": -1.502, "standard_error": 0.084, "cells": 121, "mean_from_the_stack_with_no_layer": -1.075}, "r2SCAN": {"vacuum_step_hafnia_less_silica_eV": 0.178, "slab_gap_eV": 2.131, "highest_filled_state_shares": {"Si": 0.01, "O": 0.39, "Hf": 0.02, "Ag": 0.58, "Sr": 0.01}, "lowest_empty_state_shares": {"Si": 0.04, "O": 0.42, "Hf": 0.01, "Ag": 0.51, "Sr": 0.02}, "threshold_shift_V": -1.682, "largest_force_left_eV_per_angstrom": 0.942, "dopants": {"Ag": {"effective_coordination_number": 3.24, "oxygen_bond_angstrom": 2.304, "share_of_its_oxygens_on_Si": 0.76, "share_of_its_oxygens_on_Hf": 0.35}, "Sr": {"effective_coordination_number": 5.84, "oxygen_bond_angstrom": 2.552, "share_of_its_oxygens_on_Si": 0.41, "share_of_its_oxygens_on_Hf": 0.7}}, "Si_O_Si_bridges": 41, "oxygens_on_one_Si": 14, "O_O_bonds": 0}, "structure_from_the_learned_potentials": {"cell_angstrom": [10.5, 10.5, 30.0], "elements": "Si O Si O O O O O O Si O O Si O O O Si O O O Si O O O Si O O O O O Si O Si Si Si Si Si Si O O O O O Si Si O O O Si O O Si O Si Si O O Si O Si O O O O Si O O O O O Si O O Hf O O O O O O O O Hf Hf O Hf O O Hf O O O O O O O O O Hf Hf Hf Hf Hf Hf Hf O Hf O O O O O Hf Hf Hf Hf O O O Hf O O O Hf O O O Hf O O O O O Hf Hf O O O O Hf O Hf O O Ag Ag O Ag Sr Sr O Ag Ag O Sr Sr Sr O O O Ag O O Sr O", "tags": "001010011000010001111111000001010000111000110110110101100110010001101110211221221112112121212112221212111221111211212211222211222212122112121221111111111111111111111", "positions_angstrom": [[4.132, 8.754, 5.943], [2.688, 8.373, 5.242], [0.99, 1.318, 15.782], [7.721, 10.191, 6.305], [0.114, 0.286, 16.631], [3.812, 10.216, 6.551], [1.936, 1.716, 6.062], [5.102, 1.717, 10.077], [1.414, 7.004, 13.202], [5.612, 3.394, 6.655], [0.353, 2.418, 8.152], [10.269, 0.332, 6.658], [8.254, 7.881, 8.479], [9.552, 2.943, 10.304], [8.756, 3.938, 7.914], [3.432, 5.638, 8.362], [9.342, 2.672, 8.745], [2.756, 2.703, 10.595], [4.214, 2.811, 12.815], [7.098, 3.116, 10.765], [3.41, 8.983, 10.88], [4.828, 4.316, 10.616], [4.437, 1.679, 16.133], [2.732, 4.895, 12.231], [0.407, 1.832, 6.613], [3.043, 1.366, 8.331], [9.001, 9.326, 8.462], [4.945, 4.82, 6.232], [0.233, 7.231, 5.563], [0.097, 1.948, 14.507], [9.237, 6.753, 6.002], [3.557, 8.012, 9.577], [8.638, 3.799, 6.287], [2.546, 6.866, 8.987], [3.883, 5.871, 6.807], [1.753, 7.31, 6.089], [1.111, 7.253, 11.634], [3.883, 0.212, 15.668], [1.888, 8.708, 11.474], [9.83, 2.774, 5.786], [2.514, 5.866, 5.911], [5.71, 3.415, 8.26], [8.636, 3.427, 15.461], [3.58, 3.717, 11.642], [7.04, 8.724, 6.086], [8.946, 3.306, 12.818], [3.282, 0.059, 10.595], [8.46, 1.379, 8.267], [5.749, 3.2, 9.859], [7.994, 1.211, 13.966], [4.424, 7.41, 6.832], [8.484, 6.871, 11.401], [5.634, 8.903, 5.281], [8.54, 3.685, 11.319], [9.016, 2.445, 14.219], [9.16, 6.843, 7.625], [8.917, 5.226, 5.574], [3.474, 1.468, 9.867], [7.869, 7.428, 9.974], [3.354, 1.25, 6.763], [6.888, 8.104, 7.607], [1.565, 6.48, 10.236], [7.098, 3.296, 5.99], [4.581, 2.198, 6.251], [8.854, 0.055, 7.417], [3.24, 6.86, 15.145], [3.8, 9.567, 16.811], [1.863, 7.658, 7.709], [10.006, 7.433, 11.527], [7.539, 7.242, 12.633], [1.602, 6.951, 14.874], [8.114, 7.74, 5.339], [9.094, 1.531, 24.704], [3.749, 2.906, 17.563], [0.798, 5.632, 15.302], [6.284, 1.528, 24.754], [9.094, 5.033, 24.702], [5.312, 4.566, 17.711], [1.354, 3.28, 22.943], [3.85, 8.529, 24.705], [2.863, 8.454, 20.746], [2.427, 5.242, 21.08], [0.106, 8.909, 17.426], [10.389, 10.278, 24.331], [2.981, 0.957, 18.437], [6.48, 4.683, 19.345], [3.845, 1.536, 24.7], [10.397, 5.978, 19.592], [7.722, 1.53, 23.231], [10.275, 1.275, 20.85], [3.886, 6.779, 22.745], [5.095, 9.916, 19.619], [9.1, 8.531, 24.705], [4.339, 7.467, 18.434], [10.351, 3.039, 19.103], [3.842, 5.033, 24.706], [6.284, 5.029, 24.755], [3.879, 3.286, 22.745], [4.296, 6.241, 16.881], [5.139, 6.78, 24.331], [3.256, 9.423, 18.798], [2.473, 5.031, 23.229], [9.032, 2.947, 20.564], [8.846, 6.839, 20.471], [1.542, 6.993, 20.302], [6.605, 3.28, 22.942], [10.391, 6.78, 24.327], [5.149, 4.982, 20.71], [7.683, 1.373, 21.082], [1.608, 2.542, 16.611], [7.25, 0.418, 18.141], [9.131, 3.279, 22.748], [3.618, 3.615, 20.681], [1.336, 1.659, 19.49], [7.721, 5.03, 23.231], [6.273, 1.057, 19.637], [9.134, 10.278, 22.747], [1.035, 5.03, 24.752], [7.232, 6.543, 19.214], [9.685, 9.826, 20.626], [1.034, 1.529, 24.758], [6.291, 8.531, 24.757], [6.608, 10.279, 22.939], [5.134, 3.28, 24.329], [4.737, 10.151, 14.425], [4.959, 2.602, 19.388], [6.61, 6.781, 22.944], [5.142, 10.278, 24.329], [1.358, 10.28, 22.943], [3.884, 10.277, 22.748], [0.864, 10.14, 19.18], [9.134, 6.781, 22.745], [2.546, 1.852, 21.087], [2.477, 8.531, 23.231], [2.47, 1.53, 23.232], [9.214, 8.65, 18.961], [8.115, 4.91, 21.03], [1.36, 6.782, 22.937], [7.895, 8.596, 21.13], [10.385, 3.279, 24.331], [8.912, 8.375, 16.374], [7.726, 8.53, 23.232], [1.041, 8.528, 24.754], [6.0, 6.721, 15.993], [1.707, 9.639, 13.54], [5.313, 6.561, 10.86], [8.57, 5.267, 11.155], [8.463, 10.025, 15.14], [5.315, 7.833, 13.938], [5.752, 1.047, 12.787], [1.628, 7.769, 18.375], [8.819, 7.229, 14.519], [7.967, 1.939, 16.889], [0.114, 8.16, 21.122], [6.903, 8.52, 17.764], [0.647, 4.691, 17.532], [2.331, 3.884, 14.378], [7.578, 3.033, 19.165], [1.026, 8.289, 15.581], [2.311, 0.588, 15.079], [7.312, 5.073, 15.707], [3.117, 4.596, 16.613], [2.458, 3.517, 19.028], [5.222, 7.594, 20.819], [4.656, 8.641, 11.803]]}, "structure_after_r2SCAN": {"cell_angstrom": [10.5, 10.5, 30.0], "elements": "Si O Si O O O O O O Si O O Si O O O Si O O O Si O O O Si O O O O O Si O Si Si Si Si Si Si O O O O O Si Si O O O Si O O Si O Si Si O O Si O Si O O O O Si O O O O O Si O O Hf O O O O O O O O Hf Hf O Hf O O Hf O O O O O O O O O Hf Hf Hf Hf Hf Hf Hf O Hf O O O O O Hf Hf Hf Hf O O O Hf O O O Hf O O O Hf O O O O O Hf Hf O O O O Hf O Hf O O Ag Ag O Ag Sr Sr O Ag Ag O Sr Sr Sr O O O Ag O O Sr O", "tags": "001010011000010001111111000001010000111000110110110101100110010001101110211221221112112121212112221212111221111211212211222211222212122112121221111111111111111111111", "positions_angstrom": [[4.132, 8.754, 5.943], [2.688, 8.373, 5.242], [0.295, 0.664, 15.501], [7.721, 10.191, 6.305], [-0.73, -0.334, 16.203], [3.812, 10.216, 6.551], [1.936, 1.716, 6.062], [5.039, 1.699, 10.078], [0.933, 6.648, 13.044], [5.612, 3.394, 6.655], [0.353, 2.418, 8.152], [10.269, 0.332, 6.658], [8.254, 7.881, 8.479], [9.606, 2.845, 10.31], [8.756, 3.938, 7.914], [3.432, 5.638, 8.362], [9.342, 2.672, 8.745], [2.734, 2.811, 10.583], [4.035, 2.606, 12.796], [7.17, 3.188, 10.534], [3.336, 8.993, 10.899], [4.876, 4.278, 10.682], [3.59, 0.97, 16.002], [3.028, 5.019, 12.399], [0.407, 1.832, 6.613], [3.043, 1.366, 8.331], [9.001, 9.326, 8.462], [4.945, 4.82, 6.232], [0.233, 7.231, 5.563], [-0.48, 1.448, 14.221], [9.237, 6.753, 6.002], [3.507, 8.032, 9.584], [8.638, 3.799, 6.287], [2.546, 6.866, 8.987], [3.883, 5.871, 6.807], [1.753, 7.31, 6.089], [0.984, 7.194, 11.551], [3.086, -0.493, 15.469], [1.944, 8.505, 11.624], [9.83, 2.774, 5.786], [2.514, 5.866, 5.911], [5.71, 3.415, 8.26], [8.159, 2.994, 15.414], [3.643, 3.725, 11.703], [7.04, 8.724, 6.086], [8.687, 3.194, 12.793], [3.113, 0.08, 10.613], [8.46, 1.379, 8.267], [5.727, 3.166, 9.85], [7.415, 1.04, 13.648], [4.424, 7.41, 6.832], [8.499, 6.726, 11.265], [5.634, 8.903, 5.281], [8.557, 3.616, 11.267], [8.512, 2.149, 14.064], [9.16, 6.843, 7.625], [8.917, 5.226, 5.574], [3.397, 1.506, 9.898], [7.822, 7.282, 9.883], [3.354, 1.25, 6.763], [6.888, 8.104, 7.607], [1.509, 6.433, 10.177], [7.098, 3.296, 5.99], [4.581, 2.198, 6.251], [8.854, 0.055, 7.417], [2.322, 6.334, 15.19], [3.088, 8.874, 16.622], [1.863, 7.658, 7.709], [9.904, 7.544, 11.333], [7.359, 6.868, 12.353], [0.754, 6.338, 14.719], [8.114, 7.74, 5.339], [8.084, 0.902, 24.465], [2.829, 2.26, 17.329], [0.048, 4.908, 14.858], [5.275, 0.9, 24.515], [8.085, 4.405, 24.463], [4.451, 3.831, 17.462], [0.345, 2.651, 22.704], [2.84, 7.901, 24.466], [1.905, 7.829, 20.52], [1.394, 4.599, 20.824], [-0.967, 8.393, 17.307], [9.379, 9.649, 24.092], [1.819, 0.062, 18.285], [5.522, 4.041, 19.157], [2.835, 0.907, 24.461], [9.446, 5.416, 19.293], [6.712, 0.902, 22.992], [9.33, 0.736, 20.77], [2.876, 6.15, 22.506], [4.25, 9.211, 19.346], [8.091, 7.903, 24.466], [3.402, 6.712, 18.219], [9.33, 2.411, 18.841], [2.832, 4.405, 24.467], [5.274, 4.4, 24.517], [2.87, 2.658, 22.506], [3.505, 5.52, 16.665], [4.129, 6.151, 24.092], [2.422, 8.672, 18.553], [1.464, 4.402, 22.99], [8.061, 2.316, 20.35], [7.849, 6.264, 20.156], [0.504, 6.428, 20.14], [5.595, 2.652, 22.703], [9.382, 6.151, 24.088], [4.14, 4.31, 20.465], [6.766, 0.633, 20.802], [0.887, 1.866, 16.368], [6.334, -0.159, 17.858], [8.121, 2.65, 22.509], [2.584, 2.971, 20.441], [0.284, 1.016, 19.298], [6.712, 4.402, 22.992], [5.334, 0.414, 19.358], [8.124, 9.65, 22.508], [0.025, 4.402, 24.514], [6.218, 5.894, 18.934], [8.502, 9.297, 20.411], [0.025, 0.9, 24.519], [5.281, 7.903, 24.518], [5.598, 9.65, 22.7], [4.124, 2.652, 24.09], [3.989, 9.476, 14.266], [3.923, 1.879, 19.165], [5.6, 6.153, 22.706], [4.132, 9.65, 24.09], [0.348, 9.652, 22.704], [2.875, 9.648, 22.509], [-0.748, 9.774, 18.819], [8.125, 6.153, 22.506], [1.544, 1.218, 20.856], [1.467, 7.903, 22.992], [1.461, 0.902, 22.993], [8.116, 7.875, 18.729], [7.137, 4.281, 20.753], [0.351, 6.153, 22.698], [6.83, 7.965, 20.891], [9.375, 2.65, 24.092], [7.826, 8.092, 16.148], [6.717, 7.902, 22.993], [0.032, 7.9, 24.515], [5.108, 6.063, 15.625], [-0.518, 9.029, 13.671], [5.466, 6.655, 10.787], [8.846, 5.169, 11.087], [7.524, 9.856, 14.968], [3.997, 7.107, 13.647], [5.17, 0.488, 12.855], [0.625, 7.414, 18.255], [7.721, 7.149, 14.331], [7.285, 1.489, 16.806], [-0.934, 7.644, 20.853], [5.834, 7.955, 17.494], [-0.312, 3.984, 17.179], [1.714, 3.341, 14.064], [6.563, 2.349, 18.984], [-0.042, 7.533, 15.464], [1.547, -0.177, 14.844], [6.631, 4.556, 15.456], [2.268, 3.939, 16.332], [1.466, 2.809, 18.749], [4.252, 6.905, 20.618], [4.648, 8.731, 11.748]]}, "run_times": ["melt and quench of 2 cells with the learned potential PET-MAD, 64 runs (165 atoms): 2,866 to 7,043 s each on 4 vCPUs (AMD EPYC, Intel Xeon).", "r²SCAN relaxation, 124 runs (165 atoms): 115 to 1,288 s each on 16 vCPUs (AMD EPYC, Intel Xeon).", "HSE06 single point, 4 runs (165 atoms): 513 to 999 s each on 16 vCPUs (AMD EPYC, Intel Xeon)."]}